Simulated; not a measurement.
{"formula": "Yb2Ru2O7", "space_group": "Fd-3m", "property": "a calculation that gave no result", "of": {"calculation": "small strains"}, "method": {"name": "small strains, for the crystal as relaxed in r²SCAN", "program": "The DFT code for the ground state"}, "notes": ["The remaining notes are on the crystal's structure and ground state.", "r²SCAN binds trivalent Yb too weakly, by about 0.6 eV for each Yb atom beyond its usual error, and divalent YbCl₂ by 0.4, in our tests against measurement. It also puts Yb's filled 4f levels too high, which narrows the gap of a compound of divalent Yb or closes it.", "The magnetic orders were compared without spin–orbit coupling, which is strong on Ru, and can change which is lowest.", "r²SCAN can give a metal moments that are too large, or that the real one lacks, and can choose the wrong order."], "caution": "The crystal's structure or ground state is in some doubt; see the notes after the results.", "structure": {"origin_choice": 2, "cell": {"a": 10.084}, "sites": [["Yb", "16c", 0, 0, 0], ["Ru", "16d", 0.5, 0.5, 0.5], ["O", "8a", 0.125, 0.125, 0.125], ["O", "48f", 0.4139, 0.125, 0.125]], "relaxed_in": "r²SCAN", "starting_structure": "a calculated one from the Materials Project"}, "ground_state": {"method": "r²SCAN", "program": "dft", "energy_above_hull_meV_per_atom": 0, "magnetic_order": "antiferromagnetic", "kind_of_order_is_decided_in_this_method": false}, "notes_on_the_results": {"notes": ["A strained cell's electrons did not reach self-consistency.", "The remaining notes are on the crystal's structure and ground state.", "The magnetic order is undecided, since the lowest states are too close to rank with confidence.", "The magnetic order is in doubt, since the runs that ranked the orders may have filled the orbitals differently.", "In its magnetic order, a distortion shifts atoms by up to 0.02 Å, which is averaged out in the structure that is given.", "With an open 4f shell on Yb, the crystal may really have a gap: in our tests r²SCAN left none in NaYbS₂, to which HSE06 gave 2.2 eV."]}, "run_times": {"this_calculation": ["r²SCAN relaxation in a fixed cell for the elastic constants, with its SCF unconverged, 3 runs (22 atoms, 10×10×10 k-mesh, spin-polarised): 14 to 25 min each on 32 vCPUs (AMD EPYC), summing to 53 min.", "r²SCAN relaxation in a fixed cell for the elastic constants, with its SCF unconverged, 4 runs (22 atoms, 10×10×10 k-mesh, spin-polarised): 2.3 to 5.3 h each on 16 vCPUs, summing to 14 h.", "r²SCAN relaxation in a fixed cell for the elastic constants (22 atoms, 10×10×10 k-mesh, spin-polarised, 5 steps): 49 min on 32 vCPUs (AMD EPYC).", "Together these used 282 vCPU-hours."]}}